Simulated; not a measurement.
{"formula": "BaMgTe2O7", "space_group": "Ama2", "property": "band gap under pressure", "method": {"name": "r²SCAN, from cells of slightly less and more volume with the shape and atoms relaxed, at 0 K", "program": "dft", "known_error": "In our tests of r²SCAN on nine mostly stiff crystals without moments, the gap's dE/d ln V was on average 1.0 eV from the measured one and its dE/dP 7 meV per GPa, though a soft crystal's error per GPa can be many times that."}, "notes": ["The slopes leave out spin–orbit coupling, which can change them.", "The remaining notes are on the crystal's structure and ground state.", "The gap in r²SCAN is typically 20 to 30% too narrow, by our tests."], "values": {"gap_slope_with_pressure_meV_per_GPa": 51.5, "gap_slope_with_log_volume_eV": -3.93, "least_direct_gap_slope_with_log_volume_eV": -3.96, "hydrostatic_bulk_modulus_GPa": 76.3}, "structure": {"cell": {"a": 5.579, "b": 15.279, "c": 7.324}, "sites": [["Ba", "4b", 0.25, 0.2088, 0], ["Mg", "4b", 0.25, 0.1175, 0.4856], ["Te", "4b", 0.25, 0.4221, 0.7383], ["Te", "4b", 0.25, 0.4263, 0.2553], ["O", "4a", 0, 0, 0.125], ["O", "4b", 0.25, 0.364, 0.4975], ["O", "4b", 0.25, 0.4857, 0.9641], ["O", "8c", 0.0057, 0.1439, 0.6879], ["O", "8c", 0.0061, 0.3444, 0.8089]], "relaxed_in": "r²SCAN", "starting_structure": "a measured one from the Crystallography Open Database"}, "ground_state": {"method": "r²SCAN", "program": "dft", "energy_above_hull_meV_per_atom": 0, "band_gap_eV": 2.75, "band_gap_with_spin_orbit_eV": 2.75, "magnetic_order": "none"}, "notes_on_the_results": {"notes": ["With 2% less and more volume (steps of 0.02 in ln V), and the shape and atoms relaxed, the pressure changes by +1.58 and −1.47 GPa, which is a bulk modulus of 76.3 GPa. Each 1% of volume changes a by 0.13%, b by 0.65% and c by 0.21%.", "The r²SCAN gap changes by +79 meV when squeezed and by −78 meV when stretched, so dE/d ln V is −3.93 eV and dE/dP is 51.5 meV per GPa.", "The least direct gap changes by +80 meV when squeezed and by −79 meV when stretched, so its dE/d ln V is −3.96 eV and its dE/dP is 52.0 meV per GPa."]}, "run_times": {"this_property": ["r²SCAN relaxation in a fixed cell, 6 runs (22 atoms, 120 k-points): from 25 s (3 steps) to 39 s (6 steps) on 16 vCPUs (AMD EPYC), summing to 3.3 min.", "r²SCAN single point with band energies, 3 runs (22 atoms, 36 k-points, bands at 33 k-points): 13 to 14 s each on 16 vCPUs (AMD EPYC), summing to 40 s.", "Together these used 63 vCPU-minutes."]}}